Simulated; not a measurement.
{"formula": "CaNb3Se6", "space_group": "P6_3/mcm", "property": "band gap", "method": {"name": "HSE06, without phonons or spin–orbit coupling", "program": "dft", "known_error": "In our tests HSE06 closed several narrow gaps, of up to 0.3 eV, and an optical one of 0.75 eV. A zero can also be false where the real crystal has a lower symmetry."}, "notes": ["The calculation keeps the crystal's symmetry, so it could miss a gap that needs orbitals or charges to order, or atoms to pair."], "values": {"band_gap_eV": 0.0}, "structure": {"cell": {"a": 6.074, "c": 14.845}, "sites": [["Ca", "2b", 0, 0, 0], ["Nb", "2a", 0, 0, 0.25], ["Nb", "4c", "1/3", "2/3", 0.25], ["Se", "12k", 0.3373, 0, 0.1388]], "relaxed_in": "r²SCAN", "starting_structure": "a guess, made by putting other elements into another crystal's structure, and relaxing or resizing it with learned potentials"}, "ground_state": {"method": "r²SCAN", "program": "dft", "energy_above_hull_meV_per_atom": 0, "band_gap_eV": 0.0, "magnetic_order": "none"}, "run_times": {"this_property": ["HSE06 single point with band energies (20 atoms, 50 k-points, bands at 4 k-points): 56 s on 32 vCPUs (AMD EPYC).", "HSE06 single point (20 atoms, 50 k-points): 47 s on 16 vCPUs (AMD EPYC).", "Together these used 42 vCPU-minutes."]}}